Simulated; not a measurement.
{"formula": "MnCrNbO6", "space_group": "P4_2nm", "property": "Bader charges", "method": {"name": "r²SCAN+U (U = 1.7 eV on Mn and 1 eV on Cr), with Bader's analysis of the density", "program": "our DFT code", "known_error": "In our tests on over 100 crystals, our DFT code's and VASP's mean charges of an element differed by 0.01 e in the median, and by about 0.3 e at most, in perchlorates, where our DFT code's match a calculation with all the electrons."}, "notes": ["A Bader charge is not an oxidation state: in a salt it's usually smaller, and in an alloy it also counts how the atoms share the space.", "Our own script averages the atoms' charges, and gives any maximum of the density on a bond between two like atoms of a non-metal or metalloid to those atoms.", "The remaining notes are on the crystal's structure and ground state.", "In our tests on oxides, the gap in r²SCAN with a U missed measured ones by 0.5 eV on average, and was about as often too wide as too narrow.", "r²SCAN+U can choose the wrong magnetic order, or give one to a crystal that really has none."], "values": {"mean_charges_e": {"Mn": 2.06, "Cr": 1.94, "Nb": 2.9, "O": -1.15}, "mean_basin_volumes_Å3": {"Mn": 6.7, "Cr": 7.7, "Nb": 8.8, "O": 11.6}}, "structure": {"cell": {"a": 4.575, "c": 8.883}, "sites": [["Mn", "2a", 0, 0, 0], ["Cr", "2a", 0, 0, 0.3325], ["Nb", "2a", 0, 0, 0.6636], ["O", "4c", 0.1903, 0.1903, 0.1621], ["O", "4c", 0.1929, 0.1929, 0.8381], ["O", "4c", 0.2043, 0.2043, 0.5026]], "relaxed_in": "r²SCAN+U (U = 1.7 eV on Mn and 1 eV on Cr)", "starting_structure": "a calculated one from the Alexandria database"}, "ground_state": {"method": "r²SCAN+U", "program": "our DFT code", "energy_above_hull_meV_per_atom": 10, "magnetic_order": "antiferromagnetic"}, "run_times": {"this_property": ["Our DFT code, r²SCAN+U single point with Bader charges (36 atoms, 128 k-points, spin-polarised): 51 s on 16 vCPUs (AMD EPYC)."]}}